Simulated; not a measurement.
{"formula": "FrRb2Au3Sb2", "space_group": "R-3m", "property": "lattice thermal conductivity", "of": {"temperature_K": 600}, "method": {"name": "the phonons' Boltzmann equation with three-phonon, four-phonon and isotope scattering, and wave-like tunnelling between branches, on forces from r²SCAN+rVV10", "program": "The DFT code, phono3py 4.13 and FourPhonon 1.3, with our own scripts for the force constants", "known_error": "In our tests near 300 K, some in PBEsol, crystals that were too anharmonic for this method or had imaginary modes came out at 0.3 to 4 times the measured value."}, "notes": ["The crystal is taken as perfectly ordered, and any mixing of its elements on one kind of site, as in a solid solution, would usually lower the conductivity, and greatly if their masses differ widely.", "Fr is taken as one isotope, and the defects that radioactive decay leaves in a real crystal, which lower its conductivity, are left out.", "Wavevectors q are in the reciprocal axes of the conventional cell.", "The vibrations are calculated without spin–orbit coupling, which can shift them with such heavy atoms.", "The remaining notes are on the crystal's structure and ground state.", "Nearly all the compounds of Fr from which the hull is built are copies of like elements' compounds, so a missing competing phase is likelier than usual.", "The gap in r²SCAN+rVV10 is typically 20 to 30% too narrow, by our tests."], "caution": "Some of these results are doubtful; see the notes after them.", "values": {"conductivity_W_per_m_K": null}, "structure": {"cell": {"a": 6.511, "c": 21.9}, "sites": [["Fr", "3a", 0, 0, 0], ["Rb", "6c", 0, 0, 0.4197], ["Au", "9d", 0.5, 0, 0.5], ["Sb", "6c", 0, 0, 0.2527]], "relaxed_in": "r²SCAN+rVV10", "starting_structure": "a guess, made by putting other elements into another crystal's structure, with its cell estimated from like compounds, by learned potentials and a fit to DFT's volumes"}, "ground_state": {"method": "r²SCAN+rVV10", "program": "dft", "energy_above_hull_meV_per_atom": 0, "magnetic_order": "none"}, "notes_on_the_results": {"notes": ["The conductivity isn't settled, since in displacements as large as thermal motion's at 600 K the cubic forces are 37.8% of the harmonic ones, and we trust force constants of the lattice at rest only up to 30%. The fitted force constants give no imaginary phonon.", "Its phonons' widths are on average 40.9% of their frequencies, counting none as over 100%, where we trust this perturbation theory only up to 8%. Without four-phonon scattering, whose calculated rates are unsure once they are so high, the mean width would be 9.3%. The solution itself came to 0.14 W/(m K), as a mean over directions. That and the figures below may be far off, and count as no values. In our tests, crystals that were too anharmonic mostly came out at 0.4 to 0.9 times their measured conductivities, but CuI at 4 times. The force constants were fitted to the forces in 108 randomly displaced supercells, with Born charges found by perturbation theory with r²SCAN.", "By direction, the solution came to 0.12 W/(m K) in the plane of a and b, and 0.18 along c.", "The heat capacity is 1.23 MJ/(m³ K). In displacements as large as classical thermal motion's, the cubic forces are 38% of the harmonic ones. The strongest bonds set that figure, which says little of a loosely held atom. Over all the modes, most of which carry little heat, the phonons' widths are on average 40.9% of their frequencies, and would be 9.3% without four-phonon scattering. Four-phonon collisions make 55% of the scattering of those that carry the heat.", "Half of the heat is carried by phonons below 13 cm⁻¹, and nine tenths below 142, in a spectrum that reaches 194 and whose widest gap runs from 97 to 121. Half is carried by free paths of over 2.9 nm, in modes that hold 0.34% of the heat capacity. Half is carried by phonons that are faster than 1.1 km/s, and half by those that live longer than 2.5 ps. These medians follow whichever modes still carry the heat, so more scattering can raise them.", "By frequency, in steps of 20 cm⁻¹ from zero, the shares of the heat are 64, 6, 8, 5, 1, 0, 4, 5 and 4%, with 2% above 180. By branch, counted from the lowest at each wavevector, the first 6 carry 24, 36, 6, 1, 0 and 1%, and the other 18 together 32%.", "These are the 8 modes with the largest shares of the heat on this mesh of 1,521 wavevectors, each with its number of equivalent wavevectors, its frequency, speed and lifetime, and their joint share: branch 2 at q = (1/13, 0, 0), ×6, 6 cm⁻¹, 1.4 km/s, 14 ps, 7.8%; branch 2 at q = (1/13, 0, 1/3), ×6, 9 cm⁻¹, 1.3 km/s, 10 ps, 5.2%; branch 2 at q = (0, 1/13, 1/3), ×6, 8 cm⁻¹, 1.2 km/s, 11 ps, 4.9%; branch 1 at q = (1/13, 0, 0), ×6, 5 cm⁻¹, 1.2 km/s, 11 ps, 4.7%; branch 3 at q = (1/13, 0, 0), ×6, 9 cm⁻¹, 2.1 km/s, 2.7 ps, 3.5%; branch 1 at q = (0, 0, 1/3), ×2, 7 cm⁻¹, 1.3 km/s, 14 ps, 2.9%; branch 2 at q = (0, 0, 1/3), ×2, 7 cm⁻¹, 1.3 km/s, 14 ps, 2.9%; branch 1 at q = (1/13, 0, 1/3), ×6, 7 cm⁻¹, 1.1 km/s, 7.5 ps, 2.6%. The modes nearest Γ also stand for the longer waves that the mesh misses, so their shares, and those of the lowest frequencies, depend on the mesh. The four-phonon rates are sampled at random, so the lifetime and share of a mode that is scattered mostly that way can be far off.", "It would be 89% higher without four-phonon scattering, the same with one isotope of each element, and the same by relaxation times. Tunnelling between modes gives 76% of it, or 0.11 W/(m K), which is left out of the shares of the heat above. Our own correction for the longest sound waves, which phono3py's mesh samples poorly, gives 4% of the conductivity. In grains of 100 nm, whose walls scatter every phonon, it is 0.14 W/(m K), or 100% as much. That includes 0.11 W/(m K) of tunnelling, which was calculated again with the walls' scattering added to the modes' widths. Of the heat in those grains, tunnelling aside, half is carried below 14 cm⁻¹ and nine tenths below 144, and the lowest three branches carry 63%. With tunnelling, the conductivity within such a grain is 0.12 W/(m K) along a, 0.12 along b and 0.18 along c. Tunnelling isn't calculated again for the mean values without four-phonon scattering and with one isotope of each element, but is held at 0.11 W/(m K).", "By the fitted force constants, the lowest optical mode at Γ is 25 cm⁻¹, with 66% of its kinetic energy on Au and 22% on Sb; and the lowest mode of the waves that double the cell, at q = (0, 1/2, 1), is 19 cm⁻¹, with 56% of its kinetic energy on Au, 23% on Fr and 18% on Sb. Under 40 cm⁻¹ the fit can be off by tens of cm⁻¹, and can hide a weak instability. A mode can be low because its atoms are heavy, so these shares needn't show which atom is held most loosely.", "At 600 K its phonons are strongly damped. Heat then also shifts their frequencies, which is left out, and can change the value by a third or more.", "A separate calculation of its harmonic spectrum, by frozen waves, found no imaginary mode at its own wavevectors."]}, "run_times": {"this_property": ["Drawing of randomly displaced supercells: 2 s on 4 vCPUs (Intel Xeon).", "r²SCAN+rVV10 single point, 98 runs: from 42 s (24 atoms, 12 k-points) to 3.1 min (40 atoms, 9 k-points) on 16 vCPUs, summing to 2.5 h.", "r²SCAN+rVV10 single point, 14 runs (24 atoms): from 2.2 min (6 k-points) to 5.8 min (2×2×2 k-mesh) on 4 vCPUs (Intel Xeon), summing to 57 min.", "r²SCAN DFPT permittivity and Born charges with their ground state (8 atoms, 108 k-points, 600-point k-mesh for the field's response in a reduced basis): 6.5 min on 16 vCPUs (Intel Xeon).", "phono3py and FourPhonon, phonon Boltzmann transport with three-phonon scattering and randomly sampled four-phonon processes, after a fit of force constants to given forces (8 atoms, 1,521 three-phonon q-points): 3.8 min on 16 vCPUs (AMD EPYC).", "Together these used 46 vCPU-hours."]}}